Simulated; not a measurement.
{"formula": "RhGeSb", "space_group": "P2_1/c", "property": "plasma frequency and Fermi velocity", "method": {"name": "r²SCAN", "program": "The DFT code and BoltzTraP2 26.3.1", "known_error": "In our tests on 28 metals, its plasma frequencies missed the measured ones by 13% in the median and were mostly too high, most of all in the magnets Fe and FeSn, at 1.7 and 2.6 times the measured."}, "notes": ["BoltzTraP2 interpolated the bands from 1818 irreducible k-points. The sums over the Fermi surface are at 300 K, without spin–orbit coupling. The plasma frequency is Drude's, unscreened. All electrons are taken to have one mean free path λ, which isn't calculated. Correlations that make electrons heavier are left out."], "values": {"plasma_frequency_eV": 3.78, "rms_fermi_velocity_1e5_m_per_s": 4.84, "resistivity_times_mean_free_path_1e-16_ohm_m2": 18.1, "lowest_plasma_frequency_eV": 3.08, "highest_plasma_frequency_eV": 4.45, "resistivity_times_mean_free_path_along_best_axis_1e-16_ohm_m2": 13.6, "resistivity_times_mean_free_path_along_worst_axis_1e-16_ohm_m2": 23.9}, "structure": {"cell": {"a": 6.448, "b": 6.356, "c": 6.401, "beta": 114.35}, "sites": [["Rh", "4e", 0.2159, -0.002, 0.2001], ["Ge", "4e", 0.1439, 0.6527, 0.3241], ["Sb", "4e", 0.3555, 0.1185, 0.6374]], "relaxed_in": "r²SCAN", "starting_structure": "a calculated one from the Alexandria database"}, "ground_state": {"method": "r²SCAN", "program": "dft", "energy_above_hull_meV_per_atom": 89, "magnetic_order": "none"}, "notes_on_the_results": {"notes": ["The plasma frequency is 4.45 eV along b, 3.69 at 17° from c and 3.08 at 17° from the normal to the bc plane, with a root mean square of 3.78. On their own k-mesh, these sums have 0.47 states per eV and atom at the Fermi level.", "The resistivity times λ is 13.6 × 10⁻¹⁶ Ω m² along b, 19.6 at 9° from [10−1] and 23.9 at 9° from [101], with a harmonic mean of 18.1."]}, "run_times": {"this_property": ["r²SCAN single point with band energies, 8 runs (12 atoms, 180 k-points): from 13 s (bands at 245 k-points) to 32 s (bands at 909 k-points) on 16 vCPUs (AMD EPYC), summing to 2.6 min.", "BoltzTraP2, band interpolation and Boltzmann transport, 4 runs (12 atoms, 6 bands): from 4 s (96 irreducible k-points) to 17 s (1,818 irreducible k-points) on 4 vCPUs (Intel Xeon), summing to 30 s.", "Together these used 44 vCPU-minutes."]}}